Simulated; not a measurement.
{"formula": "MgSe", "space_group": "F-43m", "property": "point defect", "of": {"defect": "interstitial Mg"}, "method": {"name": "r²SCAN+rVV10 supercell at one k-point, searched from several starting structures in PBEsol, corrected for its size, and set against HSE06's band edges", "program": "VASP 6.6.1, with our DFT code for the band edges and the permittivity, and pydefect 0.10.1 for the correction"}, "notes": ["Charges from +2 to 0 were calculated, in a supercell of 54 atoms whose images lie 12.6 Å apart. There, at one mean-value k-point, away from Γ, VASP relaxed nine defect structures with PBEsol, and then, with r²SCAN+rVV10, the best at each charge that the defect held. A relaxation stops, often at its first step in the second functional, once it is predicted to gain under 4 meV more in the first or 8 meV in the second, and that gain is counted. One that runs out of steps may have up to 50 meV left. The size correction (after Kumagai and Oba) uses a static permittivity of 6.6.", "The remaining notes are on the crystal's structure and ground state.", "The gap in r²SCAN+rVV10 is typically 20 to 30% too narrow, by our tests."], "caution": "Some of these results are doubtful; see the notes after them.", "structure": {"cell": {"a": 5.928}, "sites": [["Mg", "4a", 0, 0, 0], ["Se", "4c", 0.25, 0.25, 0.25]], "relaxed_in": "r²SCAN+rVV10", "starting_structure": "a calculated one from the Open Quantum Materials Database"}, "values": {"host_band_gap_eV": 3.67, "stable_charges": [2, 1], "further_charges_may_be_stable": true, "transition_levels": [{"charges": "+2/+1", "above_valence_band_eV": null, "below_conduction_band_eV": null}], "formation_energy_with_fermi_level_at_valence_band_top_eV": {"+2": -3.5, "+1": null}, "formation_energy_with_fermi_level_in_mid_gap_eV": 0.17, "growth_for_these_energies": {"favours_the_defect": "most", "chemical_potentials_from_elements_at_0_K_eV": {"Mg": 0.0}, "in_equilibrium_with": ["elemental Mg"]}, "opposite_growth": {"chemical_potentials_from_elements_at_0_K_eV": {"Mg": -2.79}, "in_equilibrium_with": ["solid MgSe₂ from the Materials Project"], "adds_to_formation_energy_eV": 2.79}}, "ground_state": {"method": "r²SCAN+rVV10", "program": "our DFT code", "energy_above_hull_meV_per_atom": 24, "magnetic_order": "none"}, "notes_on_the_results": {"notes": ["Aligned by the mean electrostatic potential, HSE06's valence-band top lies 0.34 eV below r²SCAN+rVV10's, and its conduction-band bottom 0.03 eV above r²SCAN+rVV10's, whose gap is 3.30 eV with the supercell's settings. Unless it is said below, a deep level stays put while those edges move, so its depth changes by that edge's shift.", "The level (+2/+1) isn't settled: at a charge of +1, the search for a trapped electron found only one that has at most a quarter of its orbital on any one atom, and whose depth this method can't give. Such a carrier can still be a small polaron that one atom shares with its neighbours. By r²SCAN or r²SCAN+rVV10, with the self-interaction taken out, most that we examined had over two thirds of their orbital on seven atoms. It isn't known whether the defect can turn negative.", "At a charge of +2, it has 4 Se at 2.52 Å.", "At a charge of 0 it or the atoms near it can rearrange, but the best such structure that was found misses being stable by 0.07 eV where it comes nearest: it has 3 Se at 2.61 Å and 4 Mg at 2.69 to 2.77 Å, and one Mg atom has moved 0.7 Å away from it.", "These further numbers aren't settled. A state at a charge of +1 isn't counted, since a carrier might trap itself more deeply. If it is counted, then by r²SCAN+rVV10's own states, at +2, +1 and 0, (+2/+1) lies 0.39 eV below the conduction-band bottom, and (+1/0) lies 0.14 eV inside the conduction band. At a charge of +1 the search for a trapped electron found one that is bound by 0.72 eV, but only 17% of it lies on its leading atom. The distortion that traps the electron costs 0.58 eV, so that its light would peak at 2.36 eV.", "Whether a charge more negative than +1 is stable isn't known, since that turns on an energy that this method can't give.", "These numbers aren't settled, and are only for information. With the Fermi level at the valence-band top, the formation energy came out at −0.08 eV or less at a charge of +1 and 3.52 eV or less at 0. A bound isn't a run's energy, but that of the next charge with a weakly bound carrier added.", "With the Fermi level less than 1.75 eV above the valence-band top its energy is below zero, so it would form until it had pushed the Fermi level back.", "Only the nearest neighbours are listed, so longer bonds may be left out. HSE06 often makes so wide a gap too narrow, by a few tenths of an eV or, in the widest, by over 2 eV, so levels may lie further from one edge or both than is given, and one just inside the true gap may be missed. The edges' error also passes into the formation energies of charged states, and of those with a shallow or localised carrier.", "The remaining notes are on the crystal's structure and ground state.", "The crystal lies 24 meV per atom above another structure of this formula, a measured one (COD 9008673) in space group Fm-3m."], "on_the_method": {"known_error": "This sort of defect wasn't checked systematically, but donors' levels deeper than 0.1 eV were 0.4 eV from measured ones on average, and anion vacancies' 0.6 eV; formation energies were 0.5 eV off for Schottky and Frenkel pairs, nearly all in halides, and a like calculation of neutral oxygen vacancies was 0.8 eV off."}}, "run_times": {"this_property": ["Our DFT code, r²SCAN single point, 2 runs (2 atoms): 3 s (9×9×9 k-mesh) and 4 s (6×6×6 k-mesh) on 4 vCPUs (AMD EPYC).", "Our DFT code, r²SCAN single point with band energies, 2 runs (2 atoms, 6×6×6 k-mesh): 3 s (bands at 45 k-points) and 5 s (bands at 2 k-points) on 4 vCPUs (AMD EPYC).", "Our DFT code, HSE06 single point with band energies (2 atoms, 5×5×5 k-mesh, bands at 2 k-points): 7 s on 16 vCPUs (AMD EPYC).", "Our DFT code, r²SCAN single point with band energies (2 atoms, 7×7×7 k-mesh, bands at 4 k-points): 3 s on 4 vCPUs (Intel Xeon 6975P-C).", "Our DFT code, r²SCAN DFPT Γ-point phonons, permittivity and Born charges with their ground state (2 atoms, 6×6×6 k-mesh, further k-points of its own for the field's response): 8 s on 4 vCPUs (Intel Xeon Platinum 8488C).", "pydefect, finite-size charge corrections, 12 runs: 2 to 3 s each on 4 vCPUs (AMD EPYC), summing to 29 s.", "Its runs, timed or not, include those on the perfect crystal, and any on an element, but not those behind its hull of competing phases."]}}